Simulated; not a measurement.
{"formula": "BaIr4Se8", "space_group": "C2/m", "property": "band gap", "method": {"name": "HSE06, without phonons or spin–orbit coupling, but for the values that name the coupling", "program": "dft", "known_error": "In our tests on nine compounds of Pd, Pt or Ir without moments, none an oxide, fluoride or chloride, HSE06 missed the measured gap by 0.3 eV on average, either way."}, "notes": ["In our tests on eight semiconductors of Ru or Ir, HSE06's gaps were 0.3 eV wider than measured on average, and r²SCAN's were the nearer in six.", "HSE06's band edges were sought on its k-mesh, at points where the ground state's bands lie at or near their edges, and where its own levels pointed to a narrower gap. So a place that symmetry doesn't fix is usually taken from those bands, and is only rough.", "The change that spin–orbit coupling makes to the gap is from HSE06 made self-consistent with it.", "Coordinates of k are in the reciprocal axes of the conventional cell."], "structure": {"cell": {"a": 16.099, "b": 3.817, "c": 11.593, "beta": 128.46}, "sites": [["Ba", "2a", 0, 0, 0], ["Ir", "4i", 0.1333, 0, 0.4651], ["Ir", "4i", 0.3343, 0, 0.1792], ["Se", "4i", 0.0477, 0, 0.7639], ["Se", "4i", 0.2966, 0, 0.932], ["Se", "4i", 0.3341, 0, 0.6503], ["Se", "4i", 0.3936, 0, 0.4283]], "relaxed_in": "r²SCAN", "starting_structure": "a calculated one from the Alexandria database"}, "values": {"band_gap_eV": 1.46, "gap_type": "indirect", "valence_top_at": "near k = (0.67, 0, 0)", "conduction_bottom_at": "near k = (0.01, 0.38, 0.5)", "least_direct_gap_eV": 1.61, "least_direct_gap_at": "near k = (0.64, 0.02, −0.06)", "band_gap_with_spin_orbit_eV": 1.43, "least_direct_gap_with_spin_orbit_eV": 1.57}, "ground_state": {"method": "r²SCAN", "program": "dft", "energy_above_hull_meV_per_atom": 0, "band_gap_eV": 1.01, "band_gap_with_spin_orbit_eV": 0.99, "magnetic_order": "none"}, "run_times": {"this_property": ["HSE06 single point with band energies, 2 runs (13 atoms): 30 s (24 k-points, bands at 3 k-points) and 60 s (81 k-points, bands at 11 k-points) on 16 vCPUs (AMD EPYC).", "HSE06+SOC single point with band energies (13 atoms, 24 k-points, bands at 3 k-points): 2.4 min on 32 vCPUs (AMD EPYC).", "Together these used 1.7 vCPU-hours."]}}